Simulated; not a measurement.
{"material": "amorphous Hf₈₅Zr₉Sc₆ oxynitride with 50% N", "nominal_atomic_percent": {"Hf": 33.0, "N": 30.59, "O": 30.59, "Sc": 2.33, "Zr": 3.49}, "how_its_cells_were_made": "The learned potential PET-MAD-S 1.6 cooled 6 melts of about 99 atoms (starting temperature 4300 to 4500 K) at 95 to 890 K/ps, with its pressure corrected to DFT's, to 45% of their starting temperature, and then to 300 K in a few ps. VASP, in r²SCAN+rVV10 without spin, then relaxed each glass's atoms and volume at 0 K. Springs kept the hot anions from pairing. So fast a quench leaves more disorder than a real glass has, and the composition may really crystallise or unmix.", "cell": "Number 5 of 6. One cell's values scatter about the glass's.", "atoms_in_the_cell": {"Hf": 34, "N": 31, "O": 32, "Sc": 3, "Zr": 3}, "structure": {"method": "A learned potential's quench, last relaxed in r²SCAN+rVV10 by our DFT code.", "cubic_cell_side_angstrom": 10.951, "positions_angstrom": {"Hf": [[1.7, 5.73, 9.25], [8.55, 9.79, 1.39], [4.55, 7.97, 9.98], [5.79, 10.92, 3.28], [6.46, 7.43, 1.87], [7.44, 7.55, 7.52], [7.07, 2.57, 8.23], [0.69, 3.73, 1.39], [7.43, 4.7, 5.21], [3.81, 1.56, 1.32], [6.62, 5.32, 10.15], [0.69, 2.05, 9.42], [8.45, 7.49, 4.43], [3.75, 5.0, 1.48], [6.51, 3.38, 2.06], [4.95, 3.0, 4.87], [1.33, 10.84, 6.71], [0.33, 9.68, 3.75], [1.94, 1.82, 3.76], [4.72, 6.13, 4.26], [9.72, 7.58, 9.77], [9.09, 10.75, 8.93], [5.36, 0.23, 7.2], [4.29, 3.24, 9.45], [8.99, 2.38, 0.05], [9.92, 1.99, 6.78], [0.06, 5.06, 4.41], [9.52, 1.59, 3.23], [4.58, 5.78, 7.51], [0.66, 10.72, 0.73], [1.78, 3.8, 6.71], [3.32, 8.86, 2.23], [9.2, 5.78, 1.74], [10.41, 8.37, 6.72]], "N": [[4.91, 3.65, 0.36], [1.09, 10.94, 9.49], [8.1, 0.45, 10.77], [0.02, 6.8, 8.41], [3.81, 10.63, 0.39], [0.88, 0.43, 4.77], [5.88, 6.91, 8.72], [4.67, 4.31, 3.15], [8.4, 2.56, 1.96], [7.28, 5.35, 1.26], [5.44, 4.83, 5.81], [8.85, 8.75, 8.28], [9.56, 9.23, 4.89], [3.05, 4.46, 8.16], [10.15, 10.77, 7.04], [1.35, 8.84, 6.62], [6.62, 6.58, 3.94], [8.52, 7.83, 2.28], [1.95, 5.17, 0.24], [6.85, 3.11, 4.14], [10.21, 10.82, 2.28], [5.77, 4.25, 8.54], [0.21, 3.03, 3.41], [6.7, 8.98, 0.42], [8.67, 6.36, 6.37], [5.83, 1.23, 1.52], [5.23, 9.05, 2.82], [3.26, 6.77, 2.7], [7.41, 0.38, 7.72], [9.57, 1.97, 8.81], [0.12, 1.92, 0.42]], "O": [[2.83, 2.76, 5.36], [5.25, 1.42, 9.24], [10.45, 6.91, 0.51], [7.18, 8.61, 5.86], [5.47, 2.17, 6.78], [1.84, 5.34, 5.41], [0.38, 5.55, 2.49], [8.23, 3.56, 6.91], [9.04, 5.39, 3.83], [4.1, 1.35, 3.52], [3.23, 7.01, 8.78], [2.32, 9.07, 4.0], [2.73, 2.02, 10.09], [2.57, 3.16, 1.98], [1.07, 8.96, 1.82], [4.94, 9.77, 8.97], [2.03, 0.55, 2.11], [1.0, 1.94, 7.27], [0.03, 7.14, 4.83], [8.41, 6.08, 9.27], [8.88, 1.44, 5.14], [5.96, 10.91, 5.33], [2.93, 8.03, 0.29], [7.59, 3.43, 10.03], [7.78, 10.73, 3.27], [3.98, 7.06, 5.95], [9.95, 9.5, 10.74], [10.65, 3.96, 6.16], [0.53, 4.13, 8.63], [5.14, 6.48, 0.38], [9.91, 4.32, 0.47], [3.29, 0.22, 7.35]], "Sc": [[9.69, 5.12, 7.83], [2.14, 7.52, 5.28], [1.36, 6.96, 1.31]], "Zr": [[8.12, 10.53, 5.66], [3.14, 0.06, 9.47], [6.09, 10.87, 10.75]]}}, "density": {"method": "The volume that VASP's r²SCAN+rVV10 gave after the learned potential's quench.", "known_error": "It was 4% from the measured density (root mean square) in 45 oxide glasses and dense films.", "g_per_cm3": 9.39}, "thermal_conductivity": {"method": "Calculated by the harmonic theory of Allen and Feldman, in r²SCAN+rVV10 without spin, by our plane-wave PAW DFT code. That relaxed the cell's atoms again at its volume, to 0.003 eV/Å, and found its force constants by perturbation theory, at 500 eV and Γ. They were interpolated to 4×4×4 wavevectors, with the long-ranged forces of the Born charges. A mode's diffusivity sums its couplings to the others by the heat flux, and we gave that sum's delta function a Gaussian's standard deviation of 1.1 meV, which is four spacings of the lower half of the modes. The modes have Bose–Einstein statistics, and the structure is frozen at every temperature. Anharmonicity, the long free paths of sound waves, any electrons' heat and a film's interfaces are left out.", "known_error": "It usually reads low, and it failed its check on films. For about 55 bulk oxide glasses at room temperature, it gave a median 0.8 of the measured value, and 0.65 to 1.1 for eight in ten. About a quarter of those were measured as diffusivities, which we multiplied by our own heat capacities. For 19 oxide and nitride films the median was 0.8 too, but that range was 0.5 to 1.6, and it predicted the changes between one laboratory's films no better than assuming none. In–Zn and In–Ga–Zn oxides read 0.45 to 0.75, and no oxide of Hf or Zr could be checked. Other temperatures are nearly unchecked, and the cold values can be much lower still, as Si₃N₄'s was at 100 K.", "at_300_k_w_per_m_k": 0.82, "along_x_y_and_z_at_300_k_w_per_m_k": [0.869, 0.752, 0.839], "by_temperature_w_per_m_k": {"100 K": 0.416, "150 K": 0.562, "200 K": 0.676, "250 K": 0.759, "300 K": 0.82, "400 K": 0.896, "500 K": 0.939, "600 K": 0.965}}, "dielectric_response": {"method": "Perturbation theory in r²SCAN+rVV10 by our DFT code, on a shifted 2×2×2 mesh, with the ions' part from the harmonic modes at Γ. One soft mode can dominate that part in a cell.", "known_error": "These weren't themselves checked against measurements. In 356 oxide cells both constants were a median 2% above those of a method in VASP, whose static constant erred by about 25% against measured oxides. That one was 1.6 to 1.8 times too high for five of nine films with much La or Zr, and only 0.4 to 0.6 of the four highest measured constants, those of Nb₂O₅, SrTa₂O₆, LaLuO₃ and a bismuth borate.", "electronic_dielectric_constant": 6.1, "static_dielectric_constant": 27.9, "mean_born_charges_e": {"Hf": 4.86, "N": -3.33, "O": -2.77, "Sc": 4.09, "Zr": 4.75}}, "notes_on_the_results": {"remarks": ["3 of the 6 melts showed Bragg peaks at first, and ended amorphous only when cooled again, faster."]}, "run_times": ["r²SCAN+rVV10 relaxation, perturbation theory with a field and Allen–Feldman sums in our DFT code (103 atoms): 988 s on 16 vCPUs (AMD EPYC)."]}